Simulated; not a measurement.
{"formula": "TaO(PO4)", "space_group": "Pnma", "property": "electric field gradients and quadrupole couplings", "method": {"name": "r²SCAN", "program": "dft", "known_error": "In our tests on 74 crystals, 83 quadrupole couplings of various elements lay typically 10% from the measured ones, and within 25% four times in five, though small ones can be far off."}, "notes": ["The gradients are for atoms at rest. Vzz is the tensor's principal value of largest size. A coupling is the size of eQVzz/h, for the isotope's tabulated quadrupole moment Q (Stone, IAEA, INDC(NDS)-0833, 2021). A site's number counts its element's sites in the structure's order.", "Spin–orbit coupling is left out, which can move the gradients at and beside Ta. In our tests it moved some heavy elements' by next to nothing, and Bi's in Bi₂Se₃ by over half.", "The remaining notes are on the crystal's structure and ground state.", "In a wide-gap oxide of Ti, V, Nb, Ta, Mo or W, the gap in r²SCAN is typically 0 to 15% below the measured edge of absorption, by our tests."], "caution": "Some of these results are doubtful; see the notes after them.", "values": {"sites": {"Ta": {"Vzz_1e21_V_per_m2": 8.53, "asymmetry": 0.24, "isotope": "181Ta", "quadrupole_coupling_size_MHz": 654, "highest_NQR_line_MHz": 139}, "P": {"Vzz_1e21_V_per_m2": -0.69, "asymmetry": 0.97}, "O1": {"Vzz_1e21_V_per_m2": 1.95, "asymmetry": 0.88, "Vzz_axis": "towards a neighbouring Ta", "isotope": "17O", "quadrupole_coupling_size_MHz": 1.21, "highest_NQR_line_MHz": 0.326}, "O2": {"Vzz_1e21_V_per_m2": 10.2, "asymmetry": 0.04, "Vzz_axis": "towards a neighbouring P", "isotope": "17O", "quadrupole_coupling_size_MHz": 6.34, "highest_NQR_line_MHz": 1.9}, "O3": {"Vzz_1e21_V_per_m2": 10.1, "asymmetry": 0.09, "Vzz_axis": "towards a neighbouring P", "isotope": "17O", "quadrupole_coupling_size_MHz": 6.24, "highest_NQR_line_MHz": 1.87}, "O4": {"Vzz_1e21_V_per_m2": 10.2, "asymmetry": 0.02, "Vzz_axis": "towards a neighbouring P", "isotope": "17O", "quadrupole_coupling_size_MHz": 6.32, "highest_NQR_line_MHz": 1.9}}}, "structure": {"cell": {"a": 11.329, "b": 5.366, "c": 6.721}, "sites": [["Ta", "4c", 0.0625, 0.25, 0.1684], ["P", "4c", 0.346, 0.25, 0.9724], ["O", "4a", 0, 0, 0], ["O", "4c", 0.215, 0.25, 0.0295], ["O", "4c", 0.4186, 0.25, 0.1647], ["O", "8d", 0.1278, 0.5155, 0.3533]], "relaxed_in": "r²SCAN", "starting_structure": "a calculated one from the Materials Project"}, "ground_state": {"method": "r²SCAN", "program": "dft", "energy_above_hull_meV_per_atom": 0, "magnetic_order": "none"}, "notes_on_the_results": {"notes": ["By Löwdin's projections, O2's p orbital along the axis of Vzz holds 1.54 electrons, and the two across it 1.77 each on average; O3's p orbital along the axis of Vzz holds 1.54 electrons, and the two across it 1.77 each on average; O4's p orbital along the axis of Vzz holds 1.55 electrons, and the two across it 1.78 each on average. These counts move charge from anions to cations, so they compare only between sites with like neighbours, and to about 0.03 electron. In our tests such counts followed large changes of a gradient, but not always those of about 10%.", "Where the asymmetry is near 1, Vzz's sign and axis say little.", "The remaining notes are on the crystal's structure and ground state.", "The crystal's relaxation began in space group P2_1/m with 28 atoms in the primitive cell, and ended within 0.03 Å of the higher symmetry of space group Pnma."]}, "run_times": {"this_property": ["r²SCAN single point with electric field gradients (28 atoms, 96 k-points): 12 s on 16 vCPUs (AMD EPYC).", "r²SCAN single point (28 atoms, 96 k-points): 19 s on 16 vCPUs (AMD EPYC).", "Together these used 8.3 vCPU-minutes."]}}